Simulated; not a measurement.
{"film": "RuSi", "face": "CsCl-type RuSi(110)", "precursor": "Ru(EtCp)2", "co_reactants": ["SiH3N(CH3)2"], "abbreviations": {"EtCpH": "1-ethylcyclopentadiene, C7H10", "EtCp": "ethylcyclopentadienyl, C7H9"}, "about": "A calculated cycle of thermal atomic layer deposition (ALD), in growth on one face of the film itself, so it says nothing of nucleation on another material. Its values are calculated, and use a measurement only where they say so. The precursor and the process may never have been tried, and volatility wasn't calculated. * marks an adsorbed species, (g) a gas and (s) a solid. Formulas show which atoms are joined, and no multiple bonds.", "caveat": "In rev-vdW-DF2's tests of this slab with Cl, CO and an adatom, a finer k-mesh than the energies' moved an energy of adsorption by up to 0.03 eV (1.5%), a wider cell (where the site was the same) by 0.02 eV (1.1%), and more held layers by 0.04 eV (2.2%), where the percentages are of those energies' mean size. The film is taken to be this form of the crystal, though it may grow in another, or be amorphous.", "series": ["Thermal ALD on CsCl-type RuSi(110) with SiH3N(CH3)2, in which the metal's precursor changes", "Thermal ALD on CsCl-type RuSi(110) from Ru(EtCp)2, in which the co-reactant changes", "Thermal ALD from Ru(EtCp)2 and SiH3N(CH3)2, in which the film or its face changes"], "conditions": "Ru(EtCp)2 at 10 Pa for 2 s, then SiH3N(CH3)2 at 100 Pa for 10 s, each followed by 5 s in vacuum.", "method": {"slab": "The slab was cut from the crystal at rev-vdW-DF2's lattice (a = 2.931 Å), and is 6.3 Å thick, with its lowest 50% of atoms held and Ru and Si outermost. In rev-vdW-DF2 it had the lowest surface energy of 8 endings of 5 low-index faces that aren't polar, each in its smallest cell, at chemical potentials midway between those of the film's equilibria with its two neighbouring solids.", "dft": "Plane-wave PAW DFT in our DFT code. Each adsorbed fragment and each step was calculated alone on a slab about 11 to 14 Å wide. Learned potentials proposed poses and paths, and rev-vdW-DF2 gave the structures and the adsorbates' harmonic vibrations. r²SCAN+rVV10, optB88-vdW and RPBE are single points on those. optB88-vdW is close kin to rev-vdW-DF2, so their agreement shows little. RPBE has no dispersion, and can leave a molecule unbound on those structures, which acts as a false barrier to its landing, so its kinetics means little for bulky precursors.", "network": "The steps were listed by rule: the loss of each ligand, the scissions of small fragments, chosen transfers of H and of ligands, and the ways to volatile products. A step outside that list may be faster. A metal complex or silane that any of our cycles doses is taken only in the pose in which it lands, even where a step makes it on the face. Some have a form that is lower by 0.2 to about 2 eV, so such a step can be far too slow. A larger ligand breaks down only by the one or two routes that a rough search with the learned potential PET-MAD found easiest, and takes H in one order. That choice matters: for one Ru precursor, adding other cycles' carbon fragments cut the growth 7 to 600 times, and the precursor's own deposition thousands of times.", "rates": "Harmonic transition-state theory, on the adsorbates' own modes less a saddle's lowest, with those under 50 cm⁻¹ raised to that, and ideal gases with their full entropy. There's no tunnelling, and equivalent paths count once. Diffusion and a molecule's landing in its adsorbed state are assumed to have no barrier. An atom joins or leaves a solid, with no barrier, as a bare adatom. On a flat face a lone one usually lies well above the solid, so the last ligand may leave more easily at a real step or island. A metal atom can also do so with one of the face's O, as at a kink, and in a further run with one halogen. Either can give etching, which may or may not be real. Where DFT's layers of a compound film's own elements, or of Al or Zn, gather into islands, atoms also pass straight between those and the solids, which can speed etching as well as growth, though a step's values are a lone adatom's. Other atoms first have to leave theirs.", "simulation": "Our own mean-field rate equations, with 15 sites a nm² and nothing fitted to measurements, ran from the clean face for up to 100 cycles. Residues can go on building up for thousands, so even a growth that isn't marked as still changing may later fall, or stop. By-products never return, one with a metal, Si or B but no C or H leaves no faster than its vapour pressure in that functional allows (where it isn't also a reactant, and the calculated solids and 100 Pa of O2 can make it up; RPBE's is often many powers of ten above the others', and can give false etching), and the face keeps its structure. In a cycle, residues stay on top and block the face, and a solid that their chemical potentials favour is only noted. The precursor was also run by itself, on the steps that all its cycles on this face share, and once more with its metal's carbides, nitrides, oxides and phosphides free to grow and one atomic layer of the film within reach. Any carbon of its own can also become graphite, with no barrier, in a third such run, and in no other. In those three its own O, and its N except on a nitride, are crowded as its other fragments are. No other solid has a surface of its own, so the model can miss the growth of an oxide that ends a real window. The cycles ended sooner only where they repeated exactly, or were very slow to integrate. Any others are marked as still changing if their deposit varied by over 5% plus 0.005 atoms a nm² in the last 30, unless they swing. A swing's mean can depend on the time steps. The metal and each calculated compound of the film's two elements can grow, with no barrier to nucleation or to mixing, though a bare metal atom reaches a compound only through its pure solid, and one atomic layer of the earlier film can react in each cycle, or in the whole of a reactant's run by itself. Many windows rest on that depth. Si or B that nothing takes up stays adsorbed, so its dose limits itself by assumption. Bare foreign adatoms that are under 1e-20 a site name no solid, unless the face also holds islands of them, or bare carbon chains.", "crowding": "A fragment's binding weakens as in DFT's layers of it, or of one with the same two or more atoms other than H, and steeply beyond the densest, which a small cell can make too sharp for a large ligand. Any other, and NH3, is raised by the layer's spreading pressure times its van der Waals footprint, and if it's volatile by at most its binding. Any attraction in DFT's layers is left out, unless single atoms gather into islands. A gas with a calculated vapour pressure counts as volatile above 1e-4 Pa, a sharp switch that can itself start or stop the growth. Only this cycle's own layers lend their curves, so another cycle on this face may crowd the same fragment differently. A molecule that may lie on top of the layer takes almost no room, so one that evaporates slowly can pile up past a layer. A metal complex's saddle is raised as its reactants are, and any other by the mean of its two sides. There are no hydrogen bonds between unlike species, so NH3 and H2O are hindered too much. In 5678 of our rev-vdW-DF2 calculations of a fragment or a saddle in a layer of another, made after this rule was chosen, the mean rise was 0.52 eV, and 0.80 eV by this rule, whose mean error was 0.50 eV (77% of the rises' mean size). 40% of those layers were of O, CO, Cl or F, and 75% on pure metals. A full layer can jam, since a step's products need their whole size in it, which can give a false lack of growth. Growth can be very sensitive to those sizes: making one residue 7% smaller cut one cycle's a hundredfold, and giving fragments that differ only in H their own sizes, in place of one, moved some onsets by over 200 K, in several functionals alike. The model also assumes that H crowds only H, that bare metal atoms crowd only each other, that a co-reactant's own O, N, halogen, Si, B, Al or Zn species crowd only each other (but for O beside a halide or oxide precursor), and that all the rest crowd each other. In DFT's layers those groups do crowd each other. The assumption stands in for a real layer's defects and for reactions on top of it, so the groups' amounts can add up to more than a real face holds. One further run has a single group. Where a layer was calculated in two cells, and its lone fragment binds more strongly in the wider one than in the narrower, that gain is left out, as is any smaller repulsion."}, "checks_against_measurements": ["This model missed our pass mark against published processes (70% of each outcome right, and temperatures within 50 K, better than guessing their median and 75% in order). So did an earlier version, whose cases guided its changes. It ran at its own doses, on flat faces, and is fitted to no case, but wasn't built blind to any. Growth counted, self-limited or not, at any temperature that the paper tried, unless one foreign solid stayed favoured. The figures are rev-vdW-DF2's. Its new cases are too few for a pass. Of 6 processes that grew the metal, it grew it in 3, but all of those are just old cases with one more dose. In 6 that grew an oxide or a nitride, it grew no metal, but nothing else either. For 7 precursors, its temperatures of decomposition were a mean 219 K from the published ones (42% of the absolute temperature; +162 K with its sign), or 120 K (23%; +40 K) if their carbon can become graphite, against 85 K for guessing their median. Many of the published ones are only upper bounds, and one is disputed. On the old cases, which are no test of the changes, it grew the metal in 19 of the 24 that did (RPBE in 4, and rev-vdW-DF2 in 2 if every adsorbate crowds every other), and wrongly in 3 of the 11 that didn't. It was off by 78 K (16%; +58 K) in 18 lowest reported temperatures of growth, against 47 K for guessing, and by 267 K (50%; +255 K) in 8 of decomposition, or 126 K (24%; +37 K) with graphite, against 86 K. Temperatures outside 50 to 650 °C count as those ends, and without graphite 9 of the 15 precursors didn't decompose below 650 °C. Most of the processes that grew the metal burn the ligands of Ru, Rh or Ir, and none confirms the model's growth from a chloride, or of a silicide or an aluminide.", "Against the tabulated enthalpies of 26 whole reactions of 12 precursors (halides, carbonyls and RuO₄), for each molecule of precursor, the mean absolute error was 1.57 eV (47% of the mean size) in rev-vdW-DF2, 1.59 (47%) in r²SCAN+rVV10, 1.94 (57%) in optB88-vdW and 1.76 (52%) in RPBE. Every one was too far uphill in every method, so the methods' spread doesn't show this error. VASP repeated three of them in all but RPBE, and was a further 0.05 to 0.36 eV uphill (2% to 13% of the error). In rev-vdW-DF2, 93 differences between them of over 0.3 eV (5.1 on average) were 15% off, and 95% had the right sign. So rev-vdW-DF2 missed our pass mark (0.5 eV and 15%). For 3 that burn two precursors' ligands, the mean absolute error was 5.53 eV (8.9% of the mean size) in rev-vdW-DF2, 4.46 (7.1%) in r²SCAN+rVV10, 5.67 (9.1%) in optB88-vdW and 4.88 (7.8%) in RPBE. So rev-vdW-DF2 missed our pass mark (the same).", "Against 15 barriers of small molecules on Ru, Rh, Ir and NiAl, derived from measurements (three are those of functionals that match molecular beams, one of them RPBE), the mean absolute error was 0.41 eV (46% of the mean size) in rev-vdW-DF2, 0.50 (55%) in r²SCAN+rVV10, 0.35 (39%) in optB88-vdW and 0.16 (18%) in RPBE. On average rev-vdW-DF2 put the 7 from the gas 0.56 eV (77%) too low, the 5 splittings on the surface 0.29 eV (31%) too low and the 3 recombinations 0.28 eV (22%) too high. In rev-vdW-DF2, 29 differences between them of over 0.2 eV (0.87 on average) were 58% off, and 86% had the right sign. So rev-vdW-DF2 missed our pass mark (0.2 eV and 25%, with differences under 50% off and 85% right in sign). RPBE met it. Trends between faces are barely tested. No measured case had a halogen, a precursor or a large ligand, or was on Mo or a silicide.", "Against 9 binding energies of H, O and small molecules on Ru, Rh and Ir, derived from measurements, the mean absolute error was 0.33 eV (29% of the mean size) in rev-vdW-DF2, 0.49 (43%) in r²SCAN+rVV10, 0.33 (29%) in optB88-vdW and 0.29 (25%) in RPBE. In rev-vdW-DF2, all of them were too strong. RPBE's error is mostly that of NH₃ and two alkanes, which it binds too weakly or not at all. In rev-vdW-DF2, 7 differences between them of over 0.2 eV (0.61 on average) were 25% off, and 100% had the right sign. So rev-vdW-DF2 missed our pass mark (0.2 eV and 25%, with differences under 50% off and 85% right in sign). Trends between faces are barely tested. No measured case had a halogen, a precursor or a large ligand, or was on Mo or a compound."], "this_network": {"fragments": 86, "steps": {"with a saddle": 120, "with an estimated top": 2}, "layers": 16}, "how_steps_are_given": "Each functional's list is the reaction energy and the barrier (electronic, in eV), and log10 of the rate constant per second at 200, 300 and 400 °C. All are for the bare face, and count from reactants that lie apart, so crowding changes them. A rate is the constant times each reactant's coverage, and a landing's is for one site at its dose's pressure. The bonds and the prefactor are rev-vdW-DF2's, and the prefactor goes with the electronic barrier at 300 °C. The lists of fastest steps rank only scissions, chosen transfers and desorption, and not additions or most other reverse steps, which may be faster.", "cycle": {"simulation": "rev-vdW-DF2's at 400 °C", "outcome": "no growth of RuSi, with solid C favoured", "route": "A closed route for one unit of film, which doesn't run at any useful rate. It's pieced together from the commonest steps in any of that simulation's cycles, with a preference for taking up a co-reactant and for ordinary by-products.", "net": {"reaction": "Ru(EtCp)2(g) + SiH3N(CH3)2(g) → RuSi(s) + 2 cyclo[C(CHCH3)CHCHCHCH](g) + CH3NCH2(g) + 3 H2(g)", "electronic energy, and free energy at 200, 300 and 400 °C with each gas at 1 bar, in eV": {"rev-vdW-DF2": [2.53, -0.78, -1.35, -1.93], "r²SCAN+rVV10": [2.97, -0.34, -0.91, -1.49], "optB88-vdW": [2.64, -0.67, -1.24, -1.82], "RPBE": [2.05, -1.26, -1.83, -2.41]}, "agreement": "The functionals agree on the sign at 300 °C, where they differ by up to 0.92 eV, or 69% of its mean size.", "by_other_methods": {"about": "Enthalpy at 298 K, partly from measurement. The gases and the solid's free atoms are in each method, in Gaussians, with rev-vdW-DF2's vibrations. The atoms condense by their elements' measured enthalpies of sublimation (CRC Handbook, 2000), and a compound forms from its elements in rev-vdW-DF2. It has no spin–orbit coupling, whose lowering of a heavy atom would put deposition further downhill. No rate or simulation uses it. Against the tabulated enthalpies of 12 reductions of gaseous halides and oxides by H₂, the mean absolute error was 0.46 eV (20% of the mean size) in ωB97M-V, 0.55 (23%) in ωB97M(2) and 0.35 (15%) in CCSD(T). So ωB97M-V missed our pass mark (0.5 eV and 15%). On the 26 reactions by which the slabs' methods were checked, the mean absolute error was 0.72 eV (21% of the mean size) in ωB97M-V, 0.85 (25%) in ωB97M(2) and 0.32 (9.4%) in CCSD(T). On the 3 that burn ligands, the mean absolute error was 1.68 eV (2.7% of the mean size) in ωB97M-V, 1.68 (2.7%) in ωB97M(2) and 0.32 (2.1%) in CCSD(T) (on the 1 that gave a value). No scored case had Rh or Ir.", "enthalpy_at_25_°C_eV": {"CCSD(T)": 2.66, "ωB97M-V": 2.61, "ωB97M(2)": 3.28}}}, "doses": [{"dose": "Ru(EtCp)2", "sum": "Ru(EtCp)2(g) + Si* → RuSi(s) + 2 cyclo[C(CHCH3)CHCHCHCH](g) + H2(g)", "steps": [{"step": "Ru(EtCp)2(g) → Ru(EtCp)2*", "rev-vdW-DF2": [-0.9, 0.0, 3.7, 3.6, 3.6], "r²SCAN+rVV10": [-1.07, 0.0, 3.7, 3.6, 3.6], "optB88-vdW": [-1.03, 0.0, 3.7, 3.6, 3.6], "RPBE": [0.54, 0.54, -7.1, -5.9, -5.0]}, {"step": "Ru(EtCp)2* → Ru(cyclo[C(CHCH3)CHCHCHCH])(EtCp)* + H*", "rev-vdW-DF2": [0.26, 0.84, 4.8, 6.1, 7.0], "r²SCAN+rVV10": [0.27, 0.87, 4.5, 5.8, 6.8], "optB88-vdW": [0.39, 0.94, 3.6, 5.2, 6.2], "RPBE": [1.62, 1.62, -2.6, 0.1, 2.0], "bonds_at_the_saddle": "C–H 1.72 Å", "log10_prefactor": 13.4}, {"step": "Ru(cyclo[C(CHCH3)CHCHCHCH])(EtCp)* → Ru(EtCp)* + cyclo[C(CHCH3)CHCHCHCH]*", "rev-vdW-DF2": [-0.86, 0.19, 10.8, 11.2, 11.5], "r²SCAN+rVV10": [-0.87, 0.25, 10.2, 10.8, 11.1], "optB88-vdW": [-0.84, 0.15, 11.3, 11.7, 11.9], "RPBE": [-1.28, 0.05, 12.3, 12.5, 12.6], "bonds_at_the_saddle": "Ru–C 2.90 Å", "log10_prefactor": 13.0}, {"step": "Ru(EtCp)* → Ru(cyclo[C(CHCH3)CHCHCHCH])* + H*", "rev-vdW-DF2": [0.49, 1.09, 2.7, 4.5, 5.7], "r²SCAN+rVV10": [0.53, 1.19, 1.7, 3.6, 5.0], "optB88-vdW": [0.59, 1.11, 2.5, 4.3, 5.6], "RPBE": [0.88, 1.28, 0.7, 2.8, 4.3], "bonds_at_the_saddle": "C–H 1.94 Å", "log10_prefactor": 14.1}, {"step": "Ru(cyclo[C(CHCH3)CHCHCHCH])* → Ru* + cyclo[C(CHCH3)CHCHCHCH]*", "rev-vdW-DF2": [1.42, 2.03, -7.8, -4.1, -1.5], "r²SCAN+rVV10": [1.38, 2.04, -8.0, -4.2, -1.6], "optB88-vdW": [1.38, 1.94, -6.9, -3.4, -0.9], "RPBE": [1.5, 2.21, -9.8, -5.7, -2.9], "bonds_at_the_saddle": "Ru–C 2.86 Å", "log10_prefactor": 13.7}, {"step": "cyclo[C(CHCH3)CHCHCHCH]* → cyclo[C(CHCH3)CHCHCHCH](g)", "times": "2", "rev-vdW-DF2": [1.72, 1.72, 0.8, 3.8, 5.9], "r²SCAN+rVV10": [1.85, 1.85, -0.6, 2.7, 5.0], "optB88-vdW": [1.61, 1.61, 2.0, 4.8, 6.7], "RPBE": [0.13, 0.13, 13.0, 13.1, 13.1], "log10_prefactor": 18.9}, {"step": "2 H* → H2*", "rev-vdW-DF2": [0.1, 0.2, 10.9, 11.2, 11.5], "r²SCAN+rVV10": [0.07, 0.17, 11.2, 11.5, 11.7], "optB88-vdW": [0.12, 0.24, 10.4, 10.8, 11.2], "RPBE": [0.05, 0.16, 11.3, 11.6, 11.8], "bonds_at_the_saddle": "H–H 1.32 Å", "log10_prefactor": 12.9}, {"step": "H2* → H2(g)", "rev-vdW-DF2": [0.35, 0.35, 11.5, 12.1, 12.4], "r²SCAN+rVV10": [10.1, 10.9, 11.4], "optB88-vdW": [0.26, 0.26, 12.5, 12.8, 13.1], "RPBE": [0.13, 0.13, 13.0, 13.1, 13.1], "log10_prefactor": 15.1}, {"step": "Ru* → Ru(s)", "reaction_energy_eV": {"rev-vdW-DF2": -1.86, "r²SCAN+rVV10": -1.65, "optB88-vdW": -1.77, "RPBE": -1.63}}, {"step": "4/3 Ru(s) + Si* → 1/3 Ru4Si3(s)", "times": "3/4", "reaction_energy_eV": {"rev-vdW-DF2": -1.29, "r²SCAN+rVV10": -1.57, "optB88-vdW": -1.21, "RPBE": -1.47}}, {"step": "Ru4Si3(s) + Si* → 4 RuSi(s)", "times": "1/4", "reaction_energy_eV": {"rev-vdW-DF2": -1.35, "r²SCAN+rVV10": -1.62, "optB88-vdW": -1.16, "RPBE": -1.5}}]}, {"dose": "SiH3N(CH3)2", "sum": "SiH3N(CH3)2(g) → CH3NCH2(g) + 2 H2(g) + Si*", "steps": [{"step": "SiH3N(CH3)2(g) → SiH3N(CH3)2*", "rev-vdW-DF2": [-2.11, 0.0, 5.0, 4.9, 4.9], "r²SCAN+rVV10": [-2.32, 0.0, 5.0, 4.9, 4.9], "optB88-vdW": [-1.94, 0.0, 5.0, 4.9, 4.9], "RPBE": [-0.89, 0.0, 5.0, 4.9, 4.9]}, {"step": "SiH3N(CH3)2* → SiH2N(CH3)2* + H*, with no saddle by assumption", "note": "Many starts of SiH3N(CH3)2* fell apart as they relaxed on the learned potential PET-MAD, so the simulation lets it split and rejoin with no saddle, beside any path that has one. DFT didn't test that.", "reaction_energy_eV": {"rev-vdW-DF2": -0.07, "r²SCAN+rVV10": -0.03, "optB88-vdW": -0.1, "RPBE": -0.06}}, {"step": "SiH2N(CH3)2* → SiHN(CH3)2* + H*", "rev-vdW-DF2": [0.17, 9.1, 9.9, 10.5], "r²SCAN+rVV10": [0.23, 0.59, 8.0, 9.0, 9.7], "optB88-vdW": [0.16, 0.49, 9.0, 9.9, 10.5], "RPBE": [0.18, 0.51, 8.8, 9.7, 10.3], "bonds_at_the_saddle": "Si–H 3.47 Å", "log10_prefactor": 14.2}, {"step": "SiHN(CH3)2* → SiN(CH3)2* + H*", "rev-vdW-DF2": [0.06, 0.4, 11.3, 11.9, 12.4], "r²SCAN+rVV10": [-0.03, 0.36, 11.7, 12.3, 12.7], "optB88-vdW": [0.17, 0.53, 9.9, 10.8, 11.4], "RPBE": [-0.24, 0.12, 13.0, 13.1, 13.1], "bonds_at_the_saddle": "Si–H 3.39 Å", "log10_prefactor": 15.4}, {"step": "SiN(CH3)2* → N(CH3)2* + Si*", "rev-vdW-DF2": [1.07, 1.23, -0.7, 1.5, 3.1], "r²SCAN+rVV10": [1.25, 1.48, -3.3, -0.6, 1.3], "optB88-vdW": [1.01, 1.1, 0.7, 2.7, 4.1], "RPBE": [1.55, 1.55, -4.1, -1.2, 0.8], "bonds_at_the_saddle": "N–Si 2.65 Å", "log10_prefactor": 12.4}, {"step": "N(CH3)2* → CH3NCH2* + H*", "rev-vdW-DF2": [0.12, 0.7, 6.3, 7.4, 8.2], "r²SCAN+rVV10": [0.13, 0.69, 6.5, 7.6, 8.3], "optB88-vdW": [0.24, 0.87, 4.6, 6.0, 7.0], "RPBE": [0.3, 0.89, 4.4, 5.8, 6.9], "bonds_at_the_saddle": "C–H 1.55 Å", "log10_prefactor": 13.6}, {"step": "CH3NCH2* → CH3NCH2(g)", "rev-vdW-DF2": [1.27, 1.27, 5.5, 7.7, 9.2], "r²SCAN+rVV10": [1.37, 1.37, 4.4, 6.8, 8.4], "optB88-vdW": [1.24, 1.24, 5.9, 8.0, 9.4], "RPBE": [0.24, 0.24, 13.0, 13.1, 13.1], "log10_prefactor": 18.8}, {"step": "2 H* → H2*", "times": "2", "values": "as above"}, {"step": "H2* → H2(g)", "times": "2", "values": "as above"}]}]}, "competing_reactions": {"fastest_steps_of_each_reactant_and_ligand": {"Ru(EtCp)2*": [{"step": "Ru(EtCp)2* → Ru(EtCp)2(g)", "rev-vdW-DF2": [0.9, 0.9, 8.4, 10.0, 11.0], "r²SCAN+rVV10": [1.07, 1.07, 6.7, 8.5, 9.8], "optB88-vdW": [1.03, 1.03, 7.1, 8.9, 10.1], "RPBE": [-0.54, 0.0, 13.0, 13.1, 13.1], "log10_prefactor": 17.9}, {"step": "Ru(EtCp)2* + H* → Ru(EtCp)* + EtCpH*", "note": "Its top isn't a converged saddle, but is held where a learned potential's was.", "rev-vdW-DF2": [-1.05, 7.2, 8.0, 8.7], "r²SCAN+rVV10": [-1.1, 0.58, 6.1, 7.2, 7.9], "optB88-vdW": [-0.94, 0.41, 7.9, 8.6, 9.2], "RPBE": [-0.2, 0.36, 8.5, 9.1, 9.6], "log10_prefactor": 12.2}, {"step": "Ru(EtCp)2* → Ru(cyclo[C(CHCH3)CHCHCHCH])(EtCp)* + H*", "values": "as above"}], "SiH3N(CH3)2*": [{"step": "SiH3N(CH3)2* → SiH2N(CH3)2* + H*, with no saddle by assumption", "values": "as above"}, {"step": "SiH3N(CH3)2* → SiH2N(CH3)2* + H*", "rev-vdW-DF2": [-0.07, 0.13, 12.0, 12.2, 12.3], "r²SCAN+rVV10": [-0.03, 0.17, 11.6, 11.9, 12.1], "optB88-vdW": [-0.1, 0.11, 12.3, 12.4, 12.5], "RPBE": [-0.06, 0.16, 11.8, 12.0, 12.1], "bonds_at_the_saddle": "Si–H 2.74 Å", "log10_prefactor": 13.4}, {"step": "SiH3N(CH3)2* → N(CH3)2* + SiH3*", "rev-vdW-DF2": [0.64, 1.11, 2.0, 4.0, 5.4], "r²SCAN+rVV10": [0.72, 1.15, 1.6, 3.6, 5.1], "optB88-vdW": [0.55, 1.02, 2.9, 4.8, 6.0], "RPBE": [0.62, 1.11, 2.0, 4.0, 5.4], "bonds_at_the_saddle": "N–Si 3.60 Å", "log10_prefactor": 13.7}, {"step": "SiH3N(CH3)2* → SiH3N(CH3)2(g)", "rev-vdW-DF2": [2.11, 2.11, -3.1, 0.7, 3.4], "r²SCAN+rVV10": [2.32, 2.32, -5.4, -1.2, 1.8], "optB88-vdW": [1.94, 1.94, -1.3, 2.2, 4.6], "RPBE": [0.89, 0.89, 10.0, 11.5, 12.5], "log10_prefactor": 19.3}], "(EtCp)*": [{"step": "(EtCp)* → cyclo[C(CHCH3)CHCHCHCH]* + H*", "rev-vdW-DF2": [0.29, 0.56, 8.8, 9.7, 10.3], "r²SCAN+rVV10": [0.32, 0.62, 8.3, 9.2, 9.9], "optB88-vdW": [0.29, 0.56, 8.9, 9.7, 10.3], "RPBE": [0.25, 0.57, 8.8, 9.6, 10.2], "bonds_at_the_saddle": "C–H 1.67 Å", "log10_prefactor": 14.6}]}, "the_precursor_alone": {"about": "One dose and purge of the precursor on the clean face at 400 °C, in rev-vdW-DF2's simulation.", "gases_given_off_less_taken_up_per_nm2": {"H2(g)": 2.1, "Ru(EtCp)2(g)": -0.72, "cyclo[C(CHCH3)CHCHCHCH](g)": 0.065}, "left_on_each_nm2": {"Ru(cyclo[C(CHCH3)CHCHCHCH])*": 0.6, "cyclo[C(CCH2)CCHCHCH]*": 0.59, "C*": 0.14, "C2*": 0.12, "CCHCHCHC*": 0.1, "cyclo[CCCHCHCH]*": 0.076}, "one_of_its_routes": "Ru(EtCp)2(g) → Ru(cyclo[C(CHCH3)CHCHCHCH])* + cyclo[C(CCH2)CCHCHCH]* + 5/2 H2(g)", "steps": [{"step": "Ru(EtCp)2(g) → Ru(EtCp)2*", "values": "as above"}, {"step": "Ru(EtCp)2* → Ru(cyclo[C(CHCH3)CHCHCHCH])(EtCp)* + H*", "values": "as above"}, {"step": "Ru(cyclo[C(CHCH3)CHCHCHCH])(EtCp)* → Ru(EtCp)* + cyclo[C(CHCH3)CHCHCHCH]*", "values": "as above"}, {"step": "Ru(EtCp)* → Ru(cyclo[C(CHCH3)CHCHCHCH])* + H*", "values": "as above"}, {"step": "cyclo[C(CHCH3)CHCHCHCH]* → cyclo[C(CHCH2)CHCHCHCH]* + H*", "rev-vdW-DF2": [0.15, 0.83, 5.1, 6.4, 7.4], "r²SCAN+rVV10": [0.16, 0.86, 4.8, 6.2, 7.1], "optB88-vdW": [0.2, 0.91, 4.2, 5.7, 6.7], "RPBE": [0.44, 1.08, 2.4, 4.2, 5.5], "bonds_at_the_saddle": "C–H 1.68 Å", "log10_prefactor": 13.7}, {"step": "cyclo[C(CHCH2)CHCHCHCH]* → cyclo[C(CCH2)CHCHCHCH]* + H*", "rev-vdW-DF2": [0.42, 1.26, 1.3, 3.4, 4.9], "r²SCAN+rVV10": [0.32, 1.33, 0.6, 2.8, 4.4], "optB88-vdW": [0.56, 1.44, -0.6, 1.8, 3.5], "RPBE": [0.7, 1.46, -0.8, 1.6, 3.4], "bonds_at_the_saddle": "C–H 1.74 Å", "log10_prefactor": 14.5}, {"step": "cyclo[C(CCH2)CHCHCHCH]* → cyclo[C(CCH2)CCHCHCH]* + H*", "rev-vdW-DF2": [-0.07, 0.93, 5.1, 6.7, 7.8], "r²SCAN+rVV10": [-0.1, 1.05, 3.9, 5.7, 6.9], "optB88-vdW": [-0.15, 0.91, 5.4, 6.9, 8.0], "RPBE": [-0.15, 0.79, 6.6, 7.9, 8.8], "bonds_at_the_saddle": "C–H 1.67 Å", "log10_prefactor": 14.9}, {"step": "2 H* → H2*", "times": "5/2", "values": "as above"}, {"step": "H2* → H2(g)", "times": "5/2", "values": "as above"}]}, "by_thermodynamics": {"about": "Each reactant's most favourable overall reaction by itself or with the film, whatever its rate, among the calculated solids and this network's gases, by rev-vdW-DF2's free energy at 300 °C.", "Ru(EtCp)2": {"reaction": "Ru(EtCp)2(g) → Ru(s) + 19/2 C(s) + 9/2 CH4(g)", "electronic energy, and free energy at 200, 300 and 400 °C with each gas at 1 bar, in eV": {"rev-vdW-DF2": [-4.77, -7.06, -7.48, -7.89], "r²SCAN+rVV10": [-4.83, -7.13, -7.55, -7.95], "optB88-vdW": [-4.96, -7.26, -7.68, -8.08], "RPBE": [-3.83, -6.12, -6.54, -6.95]}, "agreement": "The functionals agree on the sign at 300 °C, where they differ by up to 1.14 eV, or 16% of its mean size."}, "SiH3N(CH3)2": {"reaction": "1/2 RuSi(s) + SiH3N(CH3)2(g) → 1/4 Ru2Si3(s) + 1/4 Si3N4(s) + 1/2 H2(g) + 2 CH4(g)", "electronic energy, and free energy at 200, 300 and 400 °C with each gas at 1 bar, in eV": {"rev-vdW-DF2": [-3.24, -3.9, -4.04, -4.17], "r²SCAN+rVV10": [-3.5, -4.17, -4.3, -4.44], "optB88-vdW": [-3.28, -3.95, -4.08, -4.22], "RPBE": [-3.0, -3.67, -3.81, -3.94]}, "agreement": "The functionals agree on the sign at 300 °C, where they differ by up to 0.49 eV, or 12% of its mean size."}}, "decomposition_in_the_gas": {"method": "Single points in Gaussian bases in our DFT code, on PBE0-D3(BJ) structures, for the single steps that a search with the learned potential OrbMol-v2 found likeliest. Saddles have transition-state theory's rates, and bonds that break without one a ceiling, from rejoining at every collision. The rates are for 10 Pa of the vapour in 100 Pa of N2, and are forward ones alone, so less is lost where the products rejoin. Surfaces, chains and routes of several steps aren't counted, and can be far faster. Against 5 measured rates of silanes' and aluminium alkyls' eliminations at high pressure, the rates were off by a mean factor of 18.1 in ωB97M-V, 19.8 in PBE0-D3(BJ) and 86.0 in r²SCAN-D4. As free-energy barriers, in ωB97M-V, 8 differences between them of over 0.2 eV (0.68 on average) were 29% off, and 100% had the right sign. So ωB97M-V missed our pass mark (tenfold, with differences under 50% off and 85% right in sign). No transition metal's rate was checked, nor the slowing at low pressure. These rates aren't in the simulation.", "Ru(EtCp)2": {"fastest_at_400_°C": "Ru(EtCp)2 → Ru(cyclo[C(CH2)CHCHCHCH])(EtCp) + CH3", "log10 of a ceiling on the calculated channels' forward rate per second at 200, 300 and 400 °C": {"ωB97M-V": [-18.3, -11.7, -7.0], "PBE0-D3(BJ)": [-16.8, -10.4, -5.9], "r²SCAN-D4": [-13.3, -7.5, -3.5], "ωB97M(2)": [-18.6, -11.9, -7.2], "CCSD(T)": [-17.8, -11.2, -6.6]}}, "SiH3N(CH3)2": {"fastest_at_400_°C": "SiH3N(CH3)2 → SiHN(CH3)2 + H2", "log10 of the calculated channels' forward rate per second at 200, 300 and 400 °C": {"ωB97M-V": [-14.8, -9.8, -6.3], "PBE0-D3(BJ)": [-13.4, -8.7, -5.3], "r²SCAN-D4": [-12.9, -8.3, -4.9], "ωB97M(2)": [-15.8, -10.6, -7.0], "CCSD(T)": [-15.0, -10.0, -6.5]}}}}, "simulated_growth": {"about": "Simulated every 25 °C. Growth is the metal's atoms a nm² in the last cycle, and counts from 0.15. It's unlimited, as in chemical vapour deposition, if it's over 30 or if a dose of the precursor by itself still deposits over a quarter as much after 200 to 1,900 s of it, on the shared steps, which lack any traps or routes that this cycle's add. That deposit may then still be changing, by tenfold or more. What one reactant deposits otherwise is named at about that share, and etching is a net loss of the metal. Such rates assume an endless supply of gas. Self-limited growth needn't be saturated, since the cycle may clear the residues that stop a reactant by itself. A window is where growth is self-limited, the metal's share of the deposit is within 9 at.% of the film's, the precursor doesn't go on depositing with its residues, and no foreign solid is named. One is named only if it's favoured at the end of every dose (in unlimited growth, of the precursor's), among the elements and the incomplete set of compounds, nearly all binary, that were calculated. The face also has to hold over one atom a nm² of each of its foreign elements, even if only in whole ligands, so a solid may be favoured within a window too. Of several, the one that gains most for each of its atoms is named, though another may be more stable. All four functionals put every checked deposition from a halide, a carbonyl or RuO4 too far uphill, by about half of its enthalpy's mean size, so a lack of growth, or etching, may be false even where they agree.", "doubt": "Any metal from the precursor by itself grows at this compound face's rates, though it would soon cover the face, so such growth may be false. The precursor's carbon has no sink in the model's main runs, so any that stays shuts the face, and limits the growth by assumption. A lack of deposition by the precursor alone, or a window's upper end, is therefore no sign that it's stable. In the other limit, if its carbon can also become graphite with no barrier, which may be too easy, the precursor alone first goes on depositing at 400 °C in rev-vdW-DF2. Only bare C atoms and chains become graphite, so any other fragments can jam the face, and delay that by over 100 K.", "rev-vdW-DF2": {"outcomes": {"50 to 650 °C": "no growth of RuSi, with solid C favoured"}, "°C": [100, 150, 200, 250, 300, 350, 400], "Ru in a cycle": [0, 0, 0, 0, 0, 0, 0], "Si in a cycle": [0, 0, 0, 0, 0, 0, 0], "Ru from the precursor alone, with no sink for its carbon": [0, 0, 0, 0, 0, 0.011, 0.0063], "Ru from the precursor alone, if its residues can form solids, and its carbon graphite, with no barrier": [0, 0, 0, 0, 0, 0.014, 0.2], "C left in broken ligands by its first dose": [9.8, 12, 12, 12, 11, 11, 9.6], "at_400_°C_where_the_cycles_give_no_growth": {"left_on_each_nm2": {"Si*": 14, "C2*": 2.3, "cyclo[C(CCH2)CCHCHCH]*": 0.52, "cyclo[CCCHCHCH]*": 0.43}, "most_limiting_step": "Ru(EtCp)2* → Ru(cyclo[C(CHCH3)CHCHCHCH])(EtCp)* + H*, in the dose and purge of Ru(EtCp)2. Its barrier on the bare face is 0.84 eV. Made ten times faster both ways, it raises the growth a few cycles later from 0.00031 to 0.0021, the most of 30 tried that pile up no residue. Over the last 20 of 200 more cycles the mean growth is 0.0068 with that haste, and 8.3e-05 without."}}, "r²SCAN+rVV10": {"outcomes": {"50 to 200 °C": "no growth of RuSi, with solid C favoured", "225 °C": "no growth of RuSi, with solid SiC favoured", "250 °C": "no growth of RuSi, with solid C favoured", "275 to 350 °C": "no growth of RuSi, with solid SiC favoured", "375 to 650 °C": "no growth of RuSi, with solid C favoured"}, "°C": [100, 150, 200, 250, 300, 350, 400], "Ru in a cycle": [0, 0, 0, 0, 0, 0, 0], "Si in a cycle": [0, 0, 0, 0, 0, 0, 0], "Ru from the precursor alone, with no sink for its carbon": [0, 0, 0, 0, 0, 0.0098, 0.013], "Ru from the precursor alone, if its residues can form solids, and its carbon graphite, with no barrier": [0, 0, 0, 0, 0, 0.011, 0.065], "still_changing_in_the_last_cycle": "350 and 550 °C", "C left in broken ligands by its first dose": [8.5, 9.8, 15, 15, 15, 14, 14], "at_400_°C_where_the_cycles_give_no_growth": {"left_on_each_nm2": {"Si*": 14, "cyclo[C(CCH2)CCHCHCH]*": 1.7, "cyclo[CCCHCHCH]*": 0.31, "C2*": 0.3}, "most_limiting_step": "Ru(EtCp)2* → Ru(cyclo[C(CHCH3)CHCHCHCH])(EtCp)* + H*, in the dose and purge of Ru(EtCp)2. Its barrier on the bare face is 0.87 eV. Made ten times faster both ways, it raises the growth a few cycles later from 0.0018 to 0.0068, the most of 23 tried that pile up no residue. Over the last 20 of 200 more cycles the mean growth is 0.0047 with that haste, and 0.0012 without."}}, "optB88-vdW": {"outcomes": {"50 to 500 °C": "no growth of RuSi, with solid C favoured", "525 to 575 °C": "self-limited growth, off the film's composition, with solid C favoured", "600 to 650 °C": "unlimited growth, off the film's composition, with solid C favoured"}, "°C": [100, 150, 200, 250, 300, 350, 400], "Ru in a cycle": [0, 0, 0, 0, 0.0065, 0.0052, 0.012], "Si in a cycle": [0, 0, 0, 0, 0.0097, 0.0078, 0.018], "Ru from the precursor alone, with no sink for its carbon": [0, 0, 0, 0, 0, 0.023, 0.017], "Ru from the precursor alone, if its residues can form solids, and its carbon graphite, with no barrier": [0, 0, 0, 0, 0, 0.042, 0.62], "still_changing_in_the_last_cycle": "325 and 425 °C", "C left in broken ligands by its first dose": [8.5, 10, 11, 12, 11, 10, 6.9], "at_400_°C_where_the_cycles_give_no_growth": {"left_on_each_nm2": {"Si*": 14, "C2*": 1.7, "cyclo[C(CCH2)CCHCHCH]*": 0.99, "cyclo[CCCHCHCH]*": 0.19}, "most_limiting_step": "Ru(EtCp)2* → Ru(cyclo[C(CHCH3)CHCHCHCH])(EtCp)* + H*, in the dose and purge of Ru(EtCp)2. Its barrier on the bare face is 0.94 eV. Made ten times faster both ways, it raises the growth a few cycles later from 0.011 to 0.057, the most of 28 tried that pile up no residue. Over the last 20 of 200 more cycles the mean growth is 0.037 with that haste, and 0.0073 without."}}, "RPBE": {"outcomes": {"50 °C": "no growth of RuSi", "75 to 200 °C": "no growth of RuSi, with solid C favoured", "225 to 650 °C": "no growth of RuSi"}, "°C": [100, 150, 200, 250, 300, 350, 400], "Ru in a cycle": [0, 0, 0, 0, 0, 0, 0], "Si in a cycle": [0, 0, 0, 0, 0, 0, 0], "Ru from the precursor alone, with no sink for its carbon": [0, 0, 0, 0, 0, 0, 0], "Ru from the precursor alone, if its residues can form solids, and its carbon graphite, with no barrier": [0, 0, 0, 0, 0, 0, 0], "C left in broken ligands by its first dose": [0, 0, 0, 0, 0, 0, 0], "at_400_°C_where_the_cycles_give_no_growth": {"left_on_each_nm2": {"Si*": 12}}}, "rev-vdW-DF2, if every adsorbate crowds every other": {"50 to 125 °C": "no growth of RuSi", "150 to 200 °C": "no growth of RuSi, with solid C favoured", "225 to 325 °C": "no growth of RuSi, with solid Si3N4 favoured", "350 °C": "no growth of RuSi, with solid C favoured", "375 to 650 °C": "no growth of RuSi"}}, "one_simulated_cycle": {"about": "Cycle 100 of rev-vdW-DF2's simulation at 400 °C, on each nm². Only the largest amounts are given.", "doses": [{"dose": "Ru(EtCp)2", "gases_given_off_less_taken_up": {}, "left_after_its_purge": {"Si*": 14, "C2*": 2.3, "cyclo[C(CCH2)CCHCHCH]*": 0.53, "cyclo[CCCHCHCH]*": 0.43, "CCHCHCHC*": 0.39}, "change_in_solids": {}}, {"dose": "SiH3N(CH3)2", "gases_given_off_less_taken_up": {}, "left_after_its_purge": {"Si*": 14, "C2*": 2.3, "cyclo[C(CCH2)CCHCHCH]*": 0.52, "cyclo[CCCHCHCH]*": 0.43, "CCHCHCHC*": 0.39}, "change_in_solids": {}}]}, "simulated_window_up_to_400_°C": {"rev-vdW-DF2": "none", "r²SCAN+rVV10": "none", "optB88-vdW": "none", "RPBE": "none", "agreement": "No functional has one.", "rev-vdW-DF2, if every adsorbate crowds every other": "none"}}